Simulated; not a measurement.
{"formula": "C6H6CuN5", "space_group": "Pmmn", "property": "band gap", "method": {"name": "HSE06, without phonons or spin–orbit coupling, but for the values that name the coupling", "program": "dft"}, "values": {"band_gap_eV": 4.81, "gap_type": "direct", "valence_top_at": "Γ", "conduction_bottom_at": "Γ", "least_direct_gap_eV": 4.81, "band_gap_with_spin_orbit_eV": 4.8}, "structure": {"origin_choice": 2, "cell": {"a": 7.444, "b": 10.168, "c": 5.455}, "sites": [["Cu", "2a", 0.25, 0.25, 0.1265], ["C", "4e", 0.25, 0.0363, 0.526], ["C", "4e", 0.25, 0.5452, 0.7416], ["C", "4f", 0.5994, 0.25, 0.8174], ["N", "2b", 0.25, 0.75, 0.3016], ["N", "4e", 0.25, 0.1029, 0.3545], ["N", "4f", 0.041, 0.25, 0.913], ["H", "4e", 0.25, 0.0177, 0.9043], ["H", "8g", 0.1303, 0.6073, 0.7431]], "relaxed_in": "r²SCAN+rVV10", "starting_structure": "a measured one from the Crystallography Open Database"}, "ground_state": {"method": "r²SCAN+rVV10", "program": "dft", "energy_above_hull_meV_per_atom": 281, "band_gap_eV": 3.47, "magnetic_order": "none"}, "notes_on_the_results": {"notes": ["The gap with spin–orbit coupling is HSE06's, less the 0.01 eV that the coupling takes from the gap in r²SCAN on this structure.", "The remaining notes are on the crystal's structure and ground state.", "Its volume ends 6% smaller than in the measured structure from which it began. The calculation leaves out thermal and zero-point expansion."], "on_the_method": {"known_error": "In our tests on crystals other than halides to which it gave 4 to 6 eV, HSE06 missed 14 measured band gaps by 0.4 eV on average, nearly always too narrow, and 28 edges of absorption by as much, either way."}}, "run_times": {"this_property": ["HSE06 single point with band energies (36 atoms, 18 k-points, bands at 6 k-points): 34 s on 16 vCPUs (AMD EPYC).", "r²SCAN single point (36 atoms, 24 k-points): 16 s on 4 vCPUs (AMD EPYC).", "r²SCAN single point (36 atoms, 96 k-points): 11 s on 16 vCPUs (AMD EPYC).", "r²SCAN single point with band energies (36 atoms, 24 k-points, bands at 57 k-points): 11 s on 16 vCPUs (AMD EPYC).", "r²SCAN single point with band energies (36 atoms, 24 k-points, bands at 4 k-points): 13 s on 4 vCPUs (AMD EPYC).", "r²SCAN+SOC single point with band energies (36 atoms, 24 k-points, with a search for the band edges over many further k-points): 15 s on 16 vCPUs (AMD EPYC).", "Together these used 21 vCPU-minutes.", "Of these, the runs added for a study of the band edges with spin–orbit coupling (methods run: r²SCAN, r²SCAN+SOC) used 12 vCPU-minutes.", "A calculation may also rest on runs that weren't added for it."]}}